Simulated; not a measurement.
{"material": "Si₀.₅₉₃₇₅Ge₀.₄₀₆₂₅/Si₀.₇₈₁₂₅Ge₀.₂₁₈₇₅ on Si(001)", "family": "junctions of silicon, germanium and tin", "design": {"substrate": "Si", "face": "001", "first": "Si0.59375Ge0.40625", "second": "Si0.78125Ge0.21875"}, "junction": "Si₀.₅₉₃₇₅Ge₀.₄₀₆₂₅/Si₀.₇₈₁₂₅Ge₀.₂₁₈₇₅ on Si(001)", "substrate": "Si", "face": "001", "method": "VASP. Each layer is strained to the substrate's lattice and relaxed in r²SCAN+rVV10. Its band edges are HSE06's, plus the shift that spin–orbit coupling gives the valence edge in r²SCAN. A superlattice of the two, relaxed in r²SCAN, lines them up. An alloy's conduction edge is the centre of its lowest unfolded valley. Its valence edge comes from the centre of its cell's three top levels, split again by the standard three-band formula, with its parents' calculated splitting under this strain and the cell's own strength of spin–orbit coupling.", "check_against_measurements": {"summary": "Against 19 measured junctions on (001), the barrier for holes missed by 0.10 eV on average, which passed narrowly. Most were measured by only one laboratory each, 17 have pure silicon as one side, and only three differ in tin, by up to 10%. The four barriers for electrons all join silicon to alloys with at most 35% germanium, so those in germanium-rich or tin alloys are unchecked, as are junctions of germanium with its tin alloys, the (110) face and the gaps.", "properties": {"barrier for holes": {"bar": "met", "least_change_taken_as_resolved": "0.2 eV"}, "barrier for electrons": {"bar": "missed, with only four measured junctions against the six needed, though those were 0.05 eV off on average", "least_change_taken_as_resolved": "0.2 eV"}}}, "limits": "The atoms are at rest and the interfaces abrupt. Each layer is taken as coherent and uniform, whether or not it could be grown so. This method's gaps are mostly too small, by up to about 0.3 eV in cubic III–V compounds, 0.5 in cubic II–VI ones and 0.9 in ZnO, so it can close a narrow gap that is really open. Against the centre of the top levels in cells of 256 atoms, in r²SCAN without spin–orbit coupling, an alloy's valence edge was mostly within 0.04 eV, but up to 0.12 too low in alloys of very unlike anions, whose highest, partly localised level lay up to 0.18 above it. The small cell also mixes the valleys, so the conduction edge can lie 0.3 eV above the cell's lowest level, and is then uncertain by about 0.1.", "definition": "A barrier is the step in energy that a carrier meets in passing from the first layer into the second, as the mean of the superlattice's two interfaces. For electrons it is the second layer's conduction edge less the first's, and for holes the first layer's valence edge less the second's.", "barriers_eV": {"HSE06": {"electrons": -0.073, "holes": 0.182}, "HSE06 with spin–orbit coupling": {"electrons": -0.073, "holes": 0.198}}, "alignment_as_calculated": "of type II, with electrons in the second layer and holes in the first, whose edges lie 0.76 eV apart, though its smaller barrier is near enough to zero for the method's error to change the type", "first_layer": {"material": "Si0.59375Ge0.40625", "cell": "one special quasirandom structure of 32 atoms", "unstrained_a_by_Vegards_law_A": 5.521, "mean_strain_in_plane_percent": -1.61, "strain_along_growth_axis_percent": 0.97, "mean_tensile_stress_in_plane_GPa": -2.6, "mean_bond_lengths_A": {"Ge–Ge": 2.417, "Si–Ge": 2.381, "Si–Si": 2.343}, "band_gap_eV": {"HSE06": 0.883, "HSE06 with spin–orbit coupling": 0.831}, "HSE06_valleys_above_conduction_edge_eV": {"Δ": [0.0, 0.0, 0.21], "X": [0.14, 0.13, 0.3], "L": [0.71, 0.7, 0.72, 0.7], "Γ": [2.03]}, "splitting_of_top_two_valence_bands_from_its_parents_under_this_strain_eV": 0.078, "small_cells_own_highest_level_above_the_valence_edge_eV": 0.005, "structure_before_relaxing": {"cell_A": [[7.682, 0.0, 0.0], [0.0, 7.682, 0.0], [0.0, 0.0, 11.212]], "symbols": ["Ge", "Si", "Si", "Si", "Ge", "Ge", "Si", "Si", "Ge", "Si", "Si", "Si", "Si", "Si", "Si", "Ge", "Ge", "Si", "Ge", "Si", "Si", "Ge", "Ge", "Ge", "Si", "Si", "Si", "Ge", "Si", "Ge", "Ge", "Si"], "positions_A": [[0.0, 0.0, 0.701], [1.92, 0.0, 2.102], [1.92, 1.92, 3.504], [0.0, 1.92, 4.905], [0.0, 0.0, 6.307], [1.92, 0.0, 7.708], [1.92, 1.92, 9.11], [0.0, 1.92, 10.511], [0.0, 3.841, 0.701], [1.92, 3.841, 2.102], [1.92, 5.762, 3.504], [0.0, 5.762, 4.905], [0.0, 3.841, 6.307], [1.92, 3.841, 7.708], [1.92, 5.762, 9.11], [0.0, 5.762, 10.511], [3.841, 0.0, 0.701], [5.762, 0.0, 2.102], [5.762, 1.92, 3.504], [3.841, 1.92, 4.905], [3.841, 0.0, 6.307], [5.762, 0.0, 7.708], [5.762, 1.92, 9.11], [3.841, 1.92, 10.511], [3.841, 3.841, 0.701], [5.762, 3.841, 2.102], [5.762, 5.762, 3.504], [3.841, 5.762, 4.905], [3.841, 3.841, 6.307], [5.762, 3.841, 7.708], [5.762, 5.762, 9.11], [3.841, 5.762, 10.511]]}, "structure_after_relaxing": {"cell_A": [[7.682, 0.0, 0.0], [0.0, 7.682, 0.0], [0.0, 0.0, 11.149]], "symbols": ["Ge", "Si", "Si", "Si", "Ge", "Ge", "Si", "Si", "Ge", "Si", "Si", "Si", "Si", "Si", "Si", "Ge", "Ge", "Si", "Ge", "Si", "Si", "Ge", "Ge", "Ge", "Si", "Si", "Si", "Ge", "Si", "Ge", "Ge", "Si"], "positions_A": [[0.014, 0.027, 0.723], [1.917, 0.003, 2.146], [1.931, 1.929, 3.489], [0.032, 1.952, 4.861], [0.014, -0.008, 6.217], [1.946, -0.0, 7.685], [1.9, 1.952, 9.054], [0.029, 1.926, 10.448], [0.01, 3.816, 0.728], [1.944, 3.839, 2.12], [1.901, 5.755, 3.468], [0.009, 5.729, 4.84], [0.038, 3.848, 6.24], [1.918, 3.84, 7.656], [1.952, 5.729, 9.048], [0.033, 5.758, 10.441], [3.827, -0.031, 0.729], [5.766, -0.02, 2.115], [5.751, 1.931, 3.496], [3.809, 1.925, 4.889], [3.826, 0.025, 6.242], [5.736, 0.004, 7.631], [5.784, 1.929, 9.075], [3.81, 1.953, 10.476], [3.83, 3.869, 0.733], [5.737, 3.861, 2.09], [5.782, 5.75, 3.474], [3.834, 5.758, 4.868], [3.805, 3.818, 6.262], [5.765, 3.837, 7.603], [5.727, 5.752, 9.068], [3.807, 5.729, 10.469]]}}, "second_layer": {"material": "Si0.78125Ge0.21875", "cell": "one special quasirandom structure of 32 atoms", "unstrained_a_by_Vegards_law_A": 5.48, "mean_strain_in_plane_percent": -0.88, "strain_along_growth_axis_percent": 0.46, "mean_tensile_stress_in_plane_GPa": -1.4, "mean_bond_lengths_A": {"Ge–Ge": 2.423, "Si–Ge": 2.381, "Si–Si": 2.348}, "band_gap_eV": {"HSE06": 0.992, "HSE06 with spin–orbit coupling": 0.956}, "HSE06_valleys_above_conduction_edge_eV": {"Δ": [0.0, 0.0, 0.11], "X": [0.1, 0.13, 0.2], "L": [0.89, 0.89, 0.89, 0.9], "Γ": [2.12]}, "splitting_of_top_two_valence_bands_from_its_parents_under_this_strain_eV": 0.049, "small_cells_own_highest_level_above_the_valence_edge_eV": -0.003, "structure_before_relaxing": {"cell_A": [[7.682, 0.0, 0.0], [0.0, 7.682, 0.0], [0.0, 0.0, 11.051]], "symbols": ["Si", "Si", "Si", "Si", "Si", "Si", "Si", "Si", "Si", "Si", "Ge", "Si", "Si", "Si", "Ge", "Si", "Si", "Si", "Si", "Si", "Si", "Si", "Si", "Ge", "Ge", "Si", "Si", "Si", "Ge", "Ge", "Ge", "Si"], "positions_A": [[0.0, 0.0, 0.691], [1.92, 0.0, 2.072], [1.92, 1.92, 3.453], [0.0, 1.92, 4.835], [0.0, 0.0, 6.216], [1.92, 0.0, 7.598], [1.92, 1.92, 8.979], [0.0, 1.92, 10.36], [0.0, 3.841, 0.691], [1.92, 3.841, 2.072], [1.92, 5.762, 3.453], [0.0, 5.762, 4.835], [0.0, 3.841, 6.216], [1.92, 3.841, 7.598], [1.92, 5.762, 8.979], [0.0, 5.762, 10.36], [3.841, 0.0, 0.691], [5.762, 0.0, 2.072], [5.762, 1.92, 3.453], [3.841, 1.92, 4.835], [3.841, 0.0, 6.216], [5.762, 0.0, 7.598], [5.762, 1.92, 8.979], [3.841, 1.92, 10.36], [3.841, 3.841, 0.691], [5.762, 3.841, 2.072], [5.762, 5.762, 3.453], [3.841, 5.762, 4.835], [3.841, 3.841, 6.216], [5.762, 3.841, 7.598], [5.762, 5.762, 8.979], [3.841, 5.762, 10.36]]}, "structure_after_relaxing": {"cell_A": [[7.682, 0.0, 0.0], [0.0, 7.682, 0.0], [0.0, 0.0, 11.011]], "symbols": ["Si", "Si", "Si", "Si", "Si", "Si", "Si", "Si", "Si", "Si", "Ge", "Si", "Si", "Si", "Ge", "Si", "Si", "Si", "Si", "Si", "Si", "Si", "Si", "Ge", "Ge", "Si", "Si", "Si", "Ge", "Ge", "Ge", "Si"], "positions_A": [[0.0, 0.01, 0.698], [1.913, 0.023, 2.05], [1.914, 1.909, 3.435], [0.003, 1.913, 4.807], [-0.003, 0.007, 6.183], [1.913, 0.02, 7.54], [1.888, 1.913, 8.923], [0.0, 1.912, 10.326], [-0.004, 3.83, 0.694], [1.893, 3.816, 2.075], [1.911, 5.771, 3.441], [-0.019, 5.769, 4.837], [0.021, 3.836, 6.164], [1.893, 3.822, 7.564], [1.913, 5.768, 8.947], [0.004, 5.768, 10.373], [3.84, -0.013, 0.718], [5.769, 0.0, 2.07], [5.769, 1.913, 3.441], [3.839, 1.894, 4.781], [3.844, 0.011, 6.187], [5.769, 0.025, 7.545], [5.792, 1.89, 8.945], [3.84, 1.89, 10.298], [3.844, 3.853, 0.714], [5.789, 3.84, 2.095], [5.773, 5.768, 3.447], [3.862, 5.789, 4.812], [3.82, 3.832, 6.168], [5.79, 3.819, 7.572], [5.768, 5.797, 8.971], [3.835, 5.787, 10.349]]}}, "superlattice_before_relaxing": {"cell_A": [[7.682, 0.0, 0.0], [0.0, 7.682, 0.0], [0.0, 0.0, 33.239]], "symbols": ["Ge", "Si", "Si", "Si", "Ge", "Ge", "Si", "Si", "Ge", "Si", "Si", "Si", "Si", "Si", "Si", "Ge", "Ge", "Si", "Ge", "Si", "Si", "Ge", "Ge", "Ge", "Si", "Si", "Si", "Ge", "Si", "Ge", "Ge", "Si", "Ge", "Si", "Si", "Si", "Ge", "Si", "Si", "Si", "Ge", "Si", "Ge", "Si", "Si", "Si", "Si", "Ge", "Si", "Si", "Si", "Si", "Si", "Si", "Si", "Si", "Si", "Si", "Ge", "Si", "Si", "Si", "Ge", "Si", "Si", "Si", "Si", "Si", "Si", "Si", "Si", "Ge", "Ge", "Si", "Si", "Si", "Ge", "Ge", "Ge", "Si", "Si", "Si", "Si", "Si", "Si", "Si", "Ge", "Si", "Si", "Si", "Si", "Si", "Ge", "Si", "Si", "Si"], "positions_A": [[0.014, 0.027, 0.723], [1.917, 0.003, 2.146], [1.931, 1.929, 3.489], [0.032, 1.952, 4.861], [0.014, 7.674, 6.217], [1.946, 7.682, 7.685], [1.9, 1.952, 9.054], [0.029, 1.926, 10.448], [0.01, 3.816, 0.728], [1.944, 3.839, 2.12], [1.901, 5.755, 3.468], [0.009, 5.729, 4.84], [0.038, 3.848, 6.24], [1.918, 3.84, 7.656], [1.952, 5.729, 9.048], [0.033, 5.758, 10.441], [3.827, 7.651, 0.729], [5.766, 7.662, 2.115], [5.751, 1.931, 3.496], [3.809, 1.925, 4.889], [3.826, 0.025, 6.242], [5.736, 0.004, 7.631], [5.784, 1.929, 9.075], [3.81, 1.953, 10.476], [3.83, 3.869, 0.733], [5.737, 3.861, 2.09], [5.782, 5.75, 3.474], [3.834, 5.758, 4.868], [3.805, 3.818, 6.262], [5.765, 3.837, 7.603], [5.727, 5.752, 9.068], [3.807, 5.729, 10.469], [0.014, 0.027, 11.872], [1.917, 0.003, 13.295], [1.931, 1.929, 14.638], [0.032, 1.952, 16.01], [0.01, 3.816, 11.877], [1.944, 3.839, 13.269], [1.901, 5.755, 14.617], [0.009, 5.729, 15.989], [3.827, 7.651, 11.878], [5.766, 7.662, 13.264], [5.751, 1.931, 14.645], [3.809, 1.925, 16.038], [3.83, 3.869, 11.882], [5.737, 3.861, 13.239], [5.782, 5.75, 14.623], [3.834, 5.758, 16.017], [0.0, 0.01, 17.421], [1.913, 0.023, 18.773], [1.914, 1.909, 20.159], [0.003, 1.913, 21.53], [7.679, 0.007, 22.907], [1.913, 0.02, 24.263], [1.888, 1.913, 25.646], [0.0, 1.912, 27.049], [7.678, 3.83, 17.418], [1.893, 3.816, 18.798], [1.911, 5.771, 20.164], [7.663, 5.769, 21.56], [0.021, 3.836, 22.887], [1.893, 3.822, 24.287], [1.913, 5.768, 25.67], [0.004, 5.768, 27.096], [3.84, 7.669, 17.441], [5.769, 0.0, 18.793], [5.769, 1.913, 20.164], [3.839, 1.894, 21.505], [3.844, 0.011, 22.911], [5.769, 0.025, 24.268], [5.792, 1.89, 25.669], [3.84, 1.89, 27.021], [3.844, 3.853, 17.437], [5.789, 3.84, 18.819], [5.773, 5.768, 20.17], [3.862, 5.789, 21.536], [3.82, 3.832, 22.891], [5.79, 3.819, 24.295], [5.768, 5.797, 25.694], [3.835, 5.787, 27.072], [0.0, 0.01, 28.432], [1.913, 0.023, 29.784], [1.914, 1.909, 31.169], [0.003, 1.913, 32.541], [7.678, 3.83, 28.428], [1.893, 3.816, 29.808], [1.911, 5.771, 31.175], [7.663, 5.769, 32.57], [3.84, 7.669, 28.452], [5.769, 0.0, 29.804], [5.769, 1.913, 31.174], [3.839, 1.894, 32.515], [3.844, 3.853, 28.448], [5.789, 3.84, 29.829], [5.773, 5.768, 31.181], [3.862, 5.789, 32.546]]}, "superlattice_after_relaxing": {"cell_A": [[7.682, 0.0, 0.0], [0.0, 7.682, 0.0], [0.0, 0.0, 33.239]], "symbols": ["Ge", "Si", "Si", "Si", "Ge", "Ge", "Si", "Si", "Ge", "Si", "Si", "Si", "Si", "Si", "Si", "Ge", "Ge", "Si", "Ge", "Si", "Si", "Ge", "Ge", "Ge", "Si", "Si", "Si", "Ge", "Si", "Ge", "Ge", "Si", "Ge", "Si", "Si", "Si", "Ge", "Si", "Si", "Si", "Ge", "Si", "Ge", "Si", "Si", "Si", "Si", "Ge", "Si", "Si", "Si", "Si", "Si", "Si", "Si", "Si", "Si", "Si", "Ge", "Si", "Si", "Si", "Ge", "Si", "Si", "Si", "Si", "Si", "Si", "Si", "Si", "Ge", "Ge", "Si", "Si", "Si", "Ge", "Ge", "Ge", "Si", "Si", "Si", "Si", "Si", "Si", "Si", "Ge", "Si", "Si", "Si", "Si", "Si", "Ge", "Si", "Si", "Si"], "positions_A": [[-0.005, 0.006, 0.721], [1.92, 0.003, 2.121], [1.927, 1.93, 3.469], [0.038, 1.954, 4.858], [0.015, 7.671, 6.21], [1.945, 7.681, 7.685], [1.901, 1.954, 9.055], [0.032, 1.929, 10.452], [-0.004, 3.834, 0.706], [1.947, 3.837, 2.087], [1.908, 5.752, 3.446], [0.013, 5.726, 4.823], [0.041, 3.85, 6.234], [1.918, 3.841, 7.654], [1.953, 5.727, 9.05], [0.035, 5.755, 10.444], [3.846, 7.681, 0.716], [5.763, 7.667, 2.13], [5.754, 1.934, 3.504], [3.801, 1.927, 4.88], [3.822, 0.025, 6.236], [5.734, 0.004, 7.628], [5.783, 1.931, 9.078], [3.808, 1.957, 10.486], [3.845, 3.84, 0.701], [5.735, 3.854, 2.088], [5.775, 5.746, 3.47], [3.829, 5.756, 4.863], [3.801, 3.816, 6.257], [5.764, 3.837, 7.598], [5.724, 5.751, 9.072], [3.803, 5.726, 10.479], [0.02, 0.028, 11.87], [1.911, 0.004, 13.311], [1.926, 1.921, 14.671], [0.013, 1.928, 16.038], [0.014, 3.816, 11.89], [1.939, 3.839, 13.301], [1.889, 5.762, 14.648], [-0.005, 5.755, 16.033], [3.821, 7.651, 11.888], [5.772, 7.66, 13.254], [5.756, 1.92, 14.64], [3.828, 1.897, 16.039], [3.825, 3.87, 11.904], [5.742, 3.864, 13.254], [5.793, 5.763, 14.626], [3.846, 5.79, 16.01], [-0.006, 0.002, 17.386], [1.908, 0.022, 18.749], [1.907, 1.907, 20.144], [0.005, 1.912, 21.528], [7.68, 0.006, 22.902], [1.913, 0.019, 24.259], [1.887, 1.911, 25.645], [0.002, 1.907, 27.054], [7.678, 3.84, 17.41], [1.893, 3.821, 18.791], [1.914, 5.777, 20.154], [7.662, 5.771, 21.549], [0.022, 3.837, 22.881], [1.893, 3.822, 24.285], [1.912, 5.77, 25.671], [0.006, 5.772, 27.106], [3.847, 7.704, 17.427], [5.775, 0.004, 18.779], [5.776, 1.913, 20.157], [3.838, 1.891, 21.491], [3.845, 0.013, 22.905], [5.77, 0.025, 24.265], [5.795, 1.887, 25.669], [3.84, 1.888, 27.021], [3.846, 3.82, 17.432], [5.79, 3.84, 18.812], [5.771, 5.772, 20.158], [3.863, 5.793, 21.529], [3.82, 3.83, 22.883], [5.793, 3.818, 24.294], [5.769, 5.8, 25.697], [3.835, 5.789, 27.076], [0.003, 0.011, 28.454], [1.923, 0.026, 29.808], [1.923, 1.921, 31.193], [-0.004, 1.914, 32.536], [7.679, 3.827, 28.428], [1.892, 3.812, 29.809], [1.915, 5.759, 31.185], [7.66, 5.766, 32.563], [3.838, 7.67, 28.457], [5.759, 0.0, 29.817], [5.76, 1.919, 31.185], [3.845, 1.942, 32.556], [3.845, 3.852, 28.449], [5.791, 3.837, 29.829], [5.767, 5.761, 31.186], [3.863, 5.738, 32.564]]}, "run_times": ["r²SCAN+rVV10 relaxation of a strained layer in VASP, 2 runs (32 atoms): 846 to 1,111 s each on 16 vCPUs (AMD EPYC, Intel Xeon).", "r²SCAN and HSE06 levels of a strained layer in VASP, 2 runs (32 atoms): 829 to 1,617 s each on 16 vCPUs (AMD EPYC).", "r²SCAN levels of a strained layer, without and with spin–orbit coupling, in VASP, 2 runs (32 atoms): 353 to 429 s each on 16 vCPUs (Intel Xeon).", "r²SCAN relaxation of the superlattice in VASP (96 atoms): 994 s on 60 vCPUs (AMD EPYC)."]}